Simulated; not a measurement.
{"formula": "LiYPb2", "space_group": "P4/mmm", "property": "plasma frequency and Fermi velocity", "method": {"name": "r²SCAN", "program": "The DFT code and BoltzTraP2 26.3.1", "known_error": "In our tests on 28 metals, its plasma frequencies missed the measured ones by 13% in the median and were mostly too high, most of all in the magnets Fe and FeSn, at 1.7 and 2.6 times the measured."}, "notes": ["BoltzTraP2 interpolated the bands from 3255 irreducible k-points. The sums over the Fermi surface are at 300 K, without spin–orbit coupling. The plasma frequency is Drude's, unscreened. All electrons are taken to have one mean free path λ, which isn't calculated. Correlations that make electrons heavier are left out."], "values": {"plasma_frequency_eV": 5.27, "rms_fermi_velocity_1e5_m_per_s": 8.34, "resistivity_times_mean_free_path_1e-16_ohm_m2": 15.9, "lowest_plasma_frequency_eV": 4.57, "highest_plasma_frequency_eV": 5.58, "resistivity_times_mean_free_path_along_best_axis_1e-16_ohm_m2": 15.1, "resistivity_times_mean_free_path_along_worst_axis_1e-16_ohm_m2": 17.8}, "structure": {"cell": {"a": 4.809, "c": 4.408}, "sites": [["Li", "1a", 0, 0, 0], ["Y", "1c", 0.5, 0.5, 0], ["Pb", "2e", 0, 0.5, 0.5]], "relaxed_in": "r²SCAN", "starting_structure": "a calculated one from the Alexandria database"}, "ground_state": {"method": "r²SCAN", "program": "dft", "energy_above_hull_meV_per_atom": 9, "magnetic_order": "none"}, "notes_on_the_results": {"notes": ["The plasma frequency is 5.58 eV in the ab plane and 4.57 along c, with a root mean square of 5.27. On their own k-mesh, these sums have 0.39 states per eV and atom at the Fermi level.", "The resistivity times λ is 15.1 × 10⁻¹⁶ Ω m² in the ab plane and 17.8 along c, with a harmonic mean of 15.9.", "The remaining notes are on the crystal's structure and ground state.", "Spin–orbit coupling takes the ground state's density of states at the Fermi level from 0.39 to 0.31 per eV per atom."]}, "run_times": {"this_property": ["r²SCAN single point with band energies, 7 runs (4 atoms, 432 k-points): from 10 s (bands at 80 k-points) to 42 s (bands at 200 k-points) on 4 vCPUs (Intel Xeon), summing to 2.2 min.", "r²SCAN single point with band energies, 2 runs (4 atoms, 432 k-points): 10 s (bands at 1,210 k-points) and 21 s (bands at 3,255 k-points) on 16 vCPUs (Intel Xeon).", "BoltzTraP2, band interpolation and Boltzmann transport, 4 runs (4 atoms, 3 bands): from 8 s (80 irreducible k-points) to 16 s (1,210 irreducible k-points) on 4 vCPUs (Intel Xeon), summing to 42 s.", "BoltzTraP2, band interpolation and Boltzmann transport (4 atoms, 3 bands, 3,255 irreducible k-points): 59 s on 32 vCPUs (AMD EPYC).", "Together these used 51 vCPU-minutes."]}}